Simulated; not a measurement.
{"formula": "Sc6ZrAl", "space_group": "Cmmm", "property": "relaxed structure and formation energy", "method": {"name": "r²SCAN", "program": "dft", "known_error": "On alloys and other crystals with few anions or none in our tests, it missed measured formation enthalpies by 0.05 eV per atom and volumes by 1.5% on average. Its competing phases and elements may have used any of our builds. Put on one zero, their energies agreed within 0.13 meV per atom in nine of ten, but about one magnetic run in fifty ended in another state."}, "notes": ["A learned potential took the relaxation's first steps, and DFT finished it. No distortion of lower symmetry was looked for, except any that an order of spins or orbitals brings, so the crystal may be unstable against one.", "The hull is built from a list of measured and predicted phases of these elements, in the same method. Most of those were relaxed by a learned potential and then loosely by DFT, which in a few left the potential's cell as it was.", "In our tests the cohesive energies of 22 transition metals missed by 0.4 eV per atom on average, and a compound carries its elements' errors in proportion.", "The states at the Fermi level are averaged over about 0.1 eV.", "A label such as Sc1 counts that element's sites, in the structure's order.", "The formation energy is relative to hcp Sc (ferromagnetic in r²SCAN, unlike the real metal; the moments lower that metal by about 40 meV per Sc atom), ω-Zr (lower in r²SCAN than its usual form) and fcc Al.", "Our list of phases has no other structure of this formula, so none was compared."], "caution": "Some of these results are doubtful; see the notes after them.", "values": {"formation_energy_eV_per_atom": -0.048, "energy_above_hull_meV_per_atom": 102, "cohesive_energy_eV_per_atom": 4.23, "band_gap_eV": 0.0, "states_at_fermi_level_per_eV_per_atom": 1.0, "unenhanced_sommerfeld_coefficient_mJ_per_K2_per_mol_of_atoms": 2.35, "density_g_per_cm3": 3.46, "volume_Å3_per_atom": 23.29, "magnetic_order": "antiferromagnetic", "kind_of_order_is_decided_in_this_method": true, "net_moment_μB_per_formula_unit": 0.0, "dimensions_of_bonding": 3, "is_polar": false, "nearest_neighbours_Å": {"Sc–Al": 2.96, "Sc–Sc": 3.11, "Sc–Zr": 3.17}, "neighbours": {"Sc1": "8 Sc (4 at 3.11 and 4 at 3.42 Å), 2 Zr at 3.17 Å and 2 Al at 3.17 Å [cuboctahedron]", "Sc2": "2 Al at 2.96 Å, 9 Sc at 3.13 to 3.54 Å and 2 Zr at 3.25 Å", "Sc3": "8 Sc (4 at 3.11, 2 at 3.13 and 2 at 3.25 Å), 2 Zr at 3.23 Å and 2 Al at 3.61 Å", "Zr": "12 Sc (4 at 3.17, 4 at 3.23 and 4 at 3.25 Å) [cuboctahedron]", "Al": "12 Sc (4 at 2.96, 4 at 3.17 and 4 at 3.61 Å)"}, "shortest_distances_of_other_pairs_Å": {"Zr–Al": 4.0}, "lowest_mixture_of_other_formulas": [{"formula": "Sc3Al", "space_group": "P6_3/mmc", "share_of_atoms": 0.5, "formation_energy_eV_per_atom": -0.295, "structure_is_from": "the Materials Project"}, {"formula": "Sc", "share_of_atoms": 0.359}, {"formula": "ScZr8", "space_group": "P6/mmm", "share_of_atoms": 0.141, "formation_energy_eV_per_atom": -0.02, "structure_is_by_analogy": true}], "energy_above_that_mixture_meV_per_atom": 102}, "structure": {"cell": {"a": 7.992, "b": 9.833, "c": 4.743}, "sites": [["Sc", "4e", 0.25, 0.25, 0], ["Sc", "4h", 0.2785, 0, 0.5], ["Sc", "4j", 0, 0.2232, 0.5], ["Zr", "2a", 0, 0, 0], ["Al", "2b", 0.5, 0, 0]], "relaxed_in": "r²SCAN", "before_relaxation": {"source": "a calculated one from the Alexandria database", "space_group": "Cmmm", "cell": {"a": 7.937, "b": 9.761, "c": 4.746}, "sites": [["Sc", "4e", 0.25, 0.25, 0], ["Sc", "4h", 0.2777, 0, 0.5], ["Sc", "4j", 0, 0.2219, 0.5], ["Zr", "2a", 0, 0, 0], ["Al", "2b", 0.5, 0, 0]]}}, "notes_on_the_results": {"notes": ["DFT often gives a metal weak moments that the real one lacks, so this one's may not be real."]}, "run_times": {"relaxation_and_ground_state": ["The learned potential PET-MAD, first guess at the structure, which DFT may not use (8 atoms): 12 s on 4 vCPUs (AMD EPYC).", "r²SCAN single point, 13 runs (8 atoms): from 9 s (240 k-points, light settings) to 23 s (240 k-points, spin-polarised, light settings) on 4 vCPUs (AMD EPYC), summing to 3.7 min.", "r²SCAN single point, 5 runs (spin-polarised): from 14 s to 41 s (both of those: 16 atoms, 5×5×5 k-mesh, light settings) on 16 vCPUs, summing to 2.0 min.", "r²SCAN relaxation, 5 runs (8 atoms, 200 k-points, spin-polarised): from 24 s to 41 s (both of those: 6 steps) on 16 vCPUs, summing to 2.5 min.", "r²SCAN single point with band energies (8 atoms, 480 k-points, bands at 222 k-points, spin-polarised): 47 s on 16 vCPUs (AMD EPYC).", "Together these used 1.7 vCPU-hours."]}}